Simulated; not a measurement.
{"material": "rock-salt CaO with 2 Sr for Ca in 16 formula units, with its cations in a quasi-random order, stress-free", "wanted": "its permittivity, soft modes and gap, as a capacitor's dielectric", "series": ["rock-salt MO with 2 Sr for M in 16 formula units, with its cations in a quasi-random order, stress-free: M changes", "rock-salt CaO with 2 M for Ca in 16 formula units, with its cations in a quasi-random order, stress-free: M changes", "rock-salt CaO with n times 1 Sr for Ca, with its cations in a quasi-random order, stress-free: the share changes"], "method": "Plane-wave PAW DFT in VASP 6.6.1 (a patched build, r10), at 0 K and without spin, in a neutral periodic cell, Ca₁₄Sr₂O₁₆. It has a cutoff of 600 eV, mostly the GW potentials, a correction for Pulay stress, and 16 k-points, moved a quarter of a step off Γ. Its cations' order is the one in that cell whose pair correlations are nearest to a random alloy's. The learned potential PET-MAD searched for distortions from 34 shaken starts, and PBEsol relaxed its lowest minimum. Each functional relaxed the atoms and the lattice itself, and went on downhill wherever a vibration at Γ was unstable, alone or with a strain, whose stiffness was taken from the learned potential. So only distortions with this cell's period were tried. Force constants are by central differences: along all 93 directions in PBEsol, and along the soft and polar ones (5 in r²SCAN+rVV10 and 5 in the LDA) in the others, with PBEsol's between the rest. Optical permittivities and Born charges are by perturbation theory, which VASP doesn't have for meta-GGAs. So each permittivity that is labelled r²SCAN+rVV10 has that functional's structure and forces, but PBEsol's optical part and Born charges on that structure. For fields of 1 MV/cm, the atoms are relaxed at fixed strain under the field's forces on their zero-field Born charges, with the symmetry that the field leaves. Gaps are on a finer mesh through Γ. A hybrid's is for the r²SCAN+rVV10 structure, as PBEsol's gap there plus the hybrid's change from it on a coarse mesh. The dielectric-dependent hybrid is PBE0 with its share of exact exchange set to 1 over PBEsol's mean optical permittivity there.", "definitions": "Permittivities are relative and at fixed strain, for one domain with classical ions at 0 K, and have no part from moving walls, hopping defects or carriers. a, b and c are the conventional axes of the ideal rock-salt structure, as this cell deforms them. Where it shears them, values along a, b and c are along the three perpendicular directions that lie nearest to them. A mean is a third of the trace. A numerical range is for every force constant being 0.1 eV/Å² stiffer or softer, and a permittivity is given as over a value where a direction that carries a dipole is too flat to resolve. The permittivity between two fields is the change in electric displacement over the change in field, each applied to the relaxed cell. An axis's soft mode is the lowest transverse vibration that gives at least a tenth of the ions' permittivity along it, or else the one that gives most. Where several give about a tenth, a slight change in the forces can change which that is. A negative frequency is an imaginary one. A polar distortion is one that allows a polarisation which the ions on their ideal sites wouldn't, and may be only a dopant's off-centring. Shifts are from the nearest ideal sites, less the anions' mean shift. Their polarisation has no part from the electrons, and includes that of the atoms that move around a dopant or vacancy, which isn't ferroelectricity. Space groups hold within 0.012 Å, and coordinations are Hoppe's effective ones. A cell's framework is the bonds of the cations on Ca's sites, up to 1.3 times each one's mean length. The cell counts as its phase while it keeps most of the ideal framework's bonds, gains few others, and keeps roughly its shape, so it may be tilted, distorted, or rebuilt around a dopant.", "known_errors": ["Against measurements, where the first method is judged by marks that were set beforehand. In these checks alone, a cell with any polar distortion counts as having a 1/ε of 0, since none of the measured crystals is ferroelectric.", "1/ε of rock-salt oxides at room temperature, in r²SCAN+rVV10, PBEsol and the LDA: 4 values are off by a mean 20%, 32% and 29%, or with signs −18%, −32% and −27% (mark 20%). That passes.", "1/ε between undoped oxides or their axes, in r²SCAN+rVV10, PBEsol and the LDA: 20 changes are off by 23%, 24% and 26% of their mean size (mark 50%); the sign is right in 20, 20 and 20 of 20 (mark 80%). That passes. Scored again afterwards, with each polar cell's own permittivity: 20 changes are off by 24%, 26% and 26% of their mean size; the sign is right in 20, 19 and 20 of 20.", "1/ε with doping or alloying, in rutile, perovskites and MgO, where Al in rutile has only a sign, in r²SCAN+rVV10, PBEsol and the LDA: 7 changes are off by 132%, 122% and 136% of their mean size (mark 50%); the sign is right in 8, 5 and 7 of 10 (mark 80%). That misses. Scored again afterwards, with each polar cell's own permittivity: 7 changes are off by 62%, 72% and 63% of their mean size; the sign is right in 8, 6 and 7 of 10.", "The permittivity in a field has no check against measurements for such oxides.", "Undoped oxides' soft modes at room temperature, in r²SCAN+rVV10, PBEsol and the LDA: 11 values are off by a mean 17%, 27% and 15%, or with signs −14%, −27% and −9% (mark 15%). That misses.", "Undoped oxides' lattice constants at room temperature, in r²SCAN+rVV10, PBEsol and the LDA: 12 values are off by a mean 0.2%, 0.3% and 1.2%, or with signs −0.2%, −0.3% and −1.2% (mark 0.5%). That passes.", "Undoped oxides' optical permittivity, which for the first method is PBEsol's on its structure, in r²SCAN+rVV10, PBEsol and the LDA: 7 values are off by a mean 15%, 16% and 15%, or with signs 15%, 16% and 15% (mark 10%). That misses.", "Undoped oxides' gaps, mostly optical ones, in HSE06, the dielectric-dependent hybrid, r²SCAN+rVV10, PBEsol and the LDA: 18 values are off by a mean 8%, 6%, 29%, 42% and 40%, or with signs −2.6%, 3.0%, −29%, −42% and −40% (mark 10%); 11 changes are off by 38%, 20%, 38%, 48% and 43% of their mean size (mark 50%); the sign is right in 10, 11, 10, 9 and 10 of 11 (mark 80%). That passes.", "A finer k-mesh moved a soft mode's force constant by up to 0.1 eV/Å² in rutile, anatase and SrTiO₃, which is about 3% of a permittivity of 100, and 30% of one of 1,000. Equivalent axes can differ by as much. Four cases were repeated whole on finer meshes, which moved their gaps by under 1%.", "In the first 63 repeats in Quantum ESPRESSO, with other potentials, PBEsol's 1/ε differed by a median 3%. Soft crystals differed more: KTaO₃'s permittivity was about 330 here and 2,500 there, and BaO's 109 and 75.", "A doped cell is one arrangement, and not an average over them. So the arrangement, and the cell's shape, can decide the sign of a change, and of a trend with the share.", "The learned potential slightly favours polar forms. Of the first 135 cells that were searched again from another seed, two ended lower, by 1 and 4 meV per formula unit. "], "static_permittivity_along_a_b_c": {"r²SCAN+rVV10": [15.4, 15.2, 15.2], "PBEsol": [17.3, 17.1, 17.1], "LDA": [16.4, 16.2, 16.2]}, "mean_static_permittivity": {"r²SCAN+rVV10": 15.3, "PBEsol": 17.1, "LDA": 16.2}, "optical_permittivity_along_a_b_c": {"PBEsol on the r²SCAN+rVV10 structure": [3.86, 3.86, 3.86], "PBEsol": [3.87, 3.86, 3.86], "LDA": [3.89, 3.89, 3.89]}, "along a (the most polarisable axis in PBEsol)": {"static_permittivity's_numerical_range": {"r²SCAN+rVV10": [15.2, 15.6], "PBEsol": [17.0, 17.5], "LDA": [16.1, 16.6]}, "permittivity_between_fields_of_±1_MV_per_cm": {"r²SCAN+rVV10": 15.4, "PBEsol": 17.3, "LDA": 16.3}, "polarisation_gained_in_each_field_uC_per_cm2": {"r²SCAN+rVV10": [1.27, 1.27], "PBEsol": [1.44, 1.44], "LDA": [1.36, 1.36]}, "energy_stored_in_each_field_J_per_cm3": {"r²SCAN+rVV10": [0.64, 0.64], "PBEsol": [0.73, 0.73], "LDA": [0.68, 0.68]}}, "soft_mode_along_a_b_c_per_cm": {"r²SCAN+rVV10": [252, 253, 253], "PBEsol": [236, 236, 236], "LDA": [249, 251, 251]}, "its_share_of_the_ions'_permittivity": {"r²SCAN+rVV10": [0.67, 0.34, 0.34], "PBEsol": [0.73, 0.36, 0.36], "LDA": [0.68, 0.34, 0.34]}, "the_cell's_lowest_and_highest_optical_vibration_per_cm": {"PBEsol": [136, 481]}, "gap_eV": {"r²SCAN+rVV10": 4.07, "PBEsol": 3.46, "LDA": 3.35, "HSE06": 5.23, "dielectric-dependent hybrid": 6.05}, "dielectric-dependent_hybrid's_share_of_exact_exchange": 0.259, "space_group": {"r²SCAN+rVV10": "Fmmm", "PBEsol": "Fmmm", "LDA": "Fmmm"}, "a_b_c_A": {"r²SCAN+rVV10": [4.827, 4.827, 4.827], "PBEsol": [4.814, 4.814, 4.814], "LDA": [4.756, 4.756, 4.756]}, "angles_deg": {"r²SCAN+rVV10": [89.9, 90.0, 90.0], "PBEsol": [89.9, 90.0, 90.0], "LDA": [89.9, 90.0, 90.0]}, "volume_per_formula_unit_A3": {"r²SCAN+rVV10": 28.11, "PBEsol": 27.88, "LDA": 26.89}, "mean_polar_shift_of_Ca_along_a_b_c_A": {"r²SCAN+rVV10": [0.0, 0.0, 0.0], "PBEsol": [0.0, 0.0, 0.0], "LDA": [0.0, 0.0, 0.0]}, "what_explains_them_in_r²SCAN+rVV10": {"by_element": {"Sr": {"mean_bond_A": 2.482, "shortest_bond_A": 2.47, "coordination": 6.0, "largest_shift_A": 0.01, "mean_PBEsol_born_charge_along_a_b_c_e": [2.48, 2.5, 2.5]}, "Ca": {"mean_bond_A": 2.402, "shortest_bond_A": 2.334, "coordination": 6.0, "largest_shift_A": 0.04, "mean_PBEsol_born_charge_along_a_b_c_e": [2.36, 2.35, 2.35]}, "O": {"largest_shift_A": 0.1, "mean_PBEsol_born_charge_along_a_b_c_e": [-2.37, -2.37, -2.37]}}, "framework's_bonds": {"ideal": 96, "lost": 0, "new": 0}, "valence_edge": {"over_the_mean_potential_at_the_oxygen_cores_eV": 121.11, "elements'_shares": {"O": 0.97}}, "conduction_edge": {"over_the_mean_potential_at_the_oxygen_cores_eV": 125.18, "elements'_shares": {"Ca": 0.81, "Sr": 0.16}}}, "changes": {"from": "rock-salt CaO, stress-free", "1000 over the mean static permittivity": {"r²SCAN+rVV10": -5.1, "PBEsol": -5.3, "LDA": -5.5, "methods_agree_on_the_sign": "yes"}, "the permittivity between fields of ±1 MV/cm along the most polarisable axis": {"r²SCAN+rVV10": 1.2, "PBEsol": 1.6, "LDA": 1.4, "methods_agree_on_the_sign": "yes"}, "the gap, in eV": {"r²SCAN+rVV10": -0.09, "PBEsol": -0.08, "LDA": -0.09, "HSE06": -0.11, "dielectric-dependent hybrid": -0.12, "methods_agree_on_the_sign": "yes"}}, "r²SCAN+rVV10_structure": {"cell_A": [[4.827, 4.829, 4.829], [4.827, 4.824, -4.824], [-4.827, 4.824, -4.824]], "fractional_positions": {"Sr": "0.2500 0.9990 0.7490; 0.2500 0.2510 0.0010", "Ca": "0.9969 0.2516 0.2484; 0.9969 0.9983 0.0017; 0.9969 0.7516 0.7484; 0.9969 0.5049 0.4951; 0.5031 0.2517 0.7483; 0.2500 0.5014 0.2514; 0.2500 0.7486 0.4986; 0.5031 0.9984 0.5016; 0.7527 0.9986 0.2513; 0.7473 0.2514 0.4987; 0.7473 0.5013 0.7486; 0.5031 0.7451 0.2549; 0.5031 0.4984 0.0016; 0.7527 0.7487 0.0014", "O": "0.9930 0.0001 0.4931; 0.9852 0.2574 0.7426; 0.9930 0.5069 0.9999; 0.5148 0.9926 0.0074; 0.2500 0.9930 0.2569; 0.4998 0.5001 0.4999; 0.0002 0.7499 0.2501; 0.2500 0.5069 0.7430; 0.2500 0.2570 0.4931; 0.5070 0.2499 0.2569; 0.7500 0.0000 0.7500; 0.5070 0.7431 0.7501; 0.2500 0.7431 0.0070; 0.7500 0.5000 0.2500; 0.7500 0.2500 0.0000; 0.7500 0.7500 0.5000"}}, "run_times": ["a search with the learned potential PET-MAD, 3 runs (16 to 32 atoms): 34 to 66 s each on 16 vCPUs (AMD EPYC, Intel Xeon).", "PBEsol relaxation in VASP, 2 runs (32 atoms): 311 to 374 s each on 32 vCPUs (AMD EPYC, Intel Xeon).", "PBEsol forces on displaced atoms in VASP, 3 runs (32 atoms): 1,132 to 1,692 s each on 32 vCPUs (AMD EPYC, Intel Xeon).", "r²SCAN+rVV10 relaxation in VASP (32 atoms): 1,011 s on 32 vCPUs (Intel Xeon).", "PBEsol permittivity and Born charges by perturbation theory in VASP, 2 runs (32 atoms): 932 to 1,426 s each on 32 vCPUs (AMD EPYC, Intel Xeon).", "r²SCAN+rVV10 forces on displaced atoms in VASP, 3 runs (32 atoms): 629 to 1,004 s each on 32 vCPUs (AMD EPYC, Intel Xeon).", "r²SCAN+rVV10 relaxation under constant forces in VASP (32 atoms): 1,041 s on 32 vCPUs (AMD EPYC).", "r²SCAN+rVV10 levels on a fine mesh in VASP (32 atoms): 455 s on 32 vCPUs (Intel Xeon).", "PBEsol relaxation under constant forces in VASP (32 atoms): 570 s on 32 vCPUs (AMD EPYC).", "PBEsol levels on a fine mesh in VASP, 2 runs (32 atoms): 319 to 412 s each on 32 vCPUs (AMD EPYC).", "LDA relaxation in VASP, 2 runs (32 atoms): 335 to 1,265 s each on 32 vCPUs (AMD EPYC).", "LDA forces on displaced atoms in VASP (32 atoms): 572 s on 32 vCPUs (Intel Xeon).", "LDA permittivity and Born charges by perturbation theory in VASP (32 atoms): 1,160 s on 32 vCPUs (AMD EPYC).", "LDA relaxation under constant forces in VASP (32 atoms): 271 s on 32 vCPUs (Intel Xeon).", "LDA levels on a fine mesh in VASP (32 atoms): 483 s on 32 vCPUs (AMD EPYC).", "HSE06 single point in VASP, 3 runs (16 to 32 atoms): 238 to 1,779 s each on 32 vCPUs (AMD EPYC, Intel Xeon).", "dielectric-dependent hybrid single point in VASP (32 atoms): 1,192 s on 32 vCPUs (Intel Xeon).", "PBEsol relaxation in VASP, 4 runs (16 atoms): 96 to 211 s each on 16 vCPUs (AMD EPYC).", "PBEsol forces on displaced atoms in VASP, 2 runs (16 atoms): 248 to 356 s each on 16 vCPUs (AMD EPYC).", "r²SCAN+rVV10 relaxation in VASP, 2 runs (16 atoms): 925 to 951 s each on 16 vCPUs (AMD EPYC).", "PBEsol permittivity and Born charges by perturbation theory in VASP, 2 runs (16 atoms): 528 to 752 s each on 16 vCPUs (AMD EPYC).", "r²SCAN+rVV10 forces on displaced atoms in VASP, 2 runs (16 atoms): 694 to 888 s each on 16 vCPUs (AMD EPYC).", "LDA relaxation in VASP, 2 runs (16 atoms): 184 to 299 s each on 16 vCPUs (AMD EPYC).", "LDA forces on displaced atoms in VASP, 2 runs (16 atoms): 131 to 158 s each on 16 vCPUs (AMD EPYC, Intel Xeon).", "PBEsol levels on a fine mesh in VASP, 2 runs (16 atoms): 141 to 185 s each on 16 vCPUs (AMD EPYC, Intel Xeon)."]}